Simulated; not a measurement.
{"formula": "K2NaNpF6", "space_group": "P2_1/c", "property": "magnetic ground state among collinear orders", "method": {"name": "r²SCAN", "program": "dft", "known_error": "On compounds of Ce, Yb and the actinides in our tests, it told rightly whether a magnet has a net moment or is an antiferromagnet in 29 of 41, and gave moments to 30 of 43 that have no magnetic order."}, "notes": ["The moments are spins alone, and a site's is that within a sphere whose radius is about 0.4 of its atom's shortest bond.", "The values with spin–orbit coupling rest on a further run, with no atom moved and the spins started along c. All the others leave it out. A small change in an actinide's spin doesn't show that the coupling matters little.", "A partly filled 5f shell has several states in r²SCAN, and a calculation can end in one that is up to 0.1 eV per atom above the lowest, with another gap and another ranking of the magnetic orders.", "The moments on neptunium are the spins alone, without the orbital moment, which opposes the spin and is usually as large or larger. The real moments on neptunium, and their order, may be quite different, or they may vanish.", "r²SCAN puts the filled 5f levels of neptunium too high and the empty ones too low, so the real gap may be much wider than r²SCAN's, as it was by 1.5 to 2 eV in our tests of three dioxides.", "With spin–orbit coupling a gap in r²SCAN is usually too narrow, so it needn't be nearer the real one than the gap without."], "caution": "Some of these results are doubtful; see the notes after them.", "structure": {"cell": {"a": 6.144, "b": 6.443, "c": 10.696, "beta": 124.69}, "sites": [["K", "4e", 0.2391, 0.0533, 0.7557], ["Na", "2a", 0, 0, 0], ["Np", "2d", 0.5, 0, 0.5], ["F", "4e", 0.1458, 0.2051, 0.4419], ["F", "4e", 0.2546, 0.7029, 0.4518], ["F", "4e", 0.3501, 0.0463, 0.2494]], "relaxed_in": "r²SCAN", "starting_structure": "a calculated one from the Alexandria database"}, "values": {"magnetic_order": "ferromagnetic", "kind_of_order_is_decided_in_this_method": false, "net_moment_μB_per_formula_unit": 4.0, "magnetisation_T": 0.27, "site_moments_μB": {"Np": 3.42}, "with_spin_orbit": {"sizes_of_spin_moments_μB": {"Np": 3.3}, "net_spin_moment_μB_per_formula_unit": 3.88}, "without_it_on_the_same_k_points": {"sizes_of_spin_moments_μB": {"Np": 3.42}, "net_spin_moment_μB_per_formula_unit": 4.0}, "list_of_orders": [{"order": "spins opposed in all of the Np–Np pairs at 6.14 Å, none at 6.24 Å and none at 6.44 Å", "energy_meV_per_magnetic_atom": -0.2}, {"order": "spins opposed in all of the Np–Np pairs at 6.14 Å, half at 6.24 Å and all at 6.44 Å", "energy_meV_per_magnetic_atom": -0.2}, {"order": "spins opposed in all of the Np–Np pairs at 6.14 Å, all at 6.24 Å and none at 6.44 Å", "energy_meV_per_magnetic_atom": -0.2}, {"order": "spins opposed in none of the Np–Np pairs at 6.14 Å, half at 6.24 Å and none at 6.44 Å", "energy_meV_per_magnetic_atom": -0.1}, {"order": "parallel spins", "energy_meV_per_magnetic_atom": 0}]}, "ground_state": {"method": "r²SCAN", "program": "dft", "energy_above_hull_meV_per_atom": 55}, "notes_on_the_results": {"notes": ["By their coarse meshes of k-points, the list's energies can be several meV off.", "The lowest orders that were compared lie within 1 meV per magnetic atom of each other, so in this method the crystal would order only below about 10 K, if at all, unless other pairs of spins couple more strongly.", "The magnetic order is undecided, since the lowest states are too close to rank with confidence. One of them has opposed spins and no net moment, and the values are for another.", "This is the lowest state found from eight collinear starts. The list's distances and energies, per Np, are from rougher runs with fewer k-points, on the structure relaxed from parallel spins. With the full k-points, and relaxed only where that promised a gain, the best other state lies within 0.1 meV per Np of it. The gap depends on the order: in r²SCAN and on the same k-points, another state, with opposed spins and no net moment, has a gap that is 0.07 eV wider. The list leaves out further states, from 0.0 up."]}}